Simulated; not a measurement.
{"formula": "LaAg2F11", "space_group": "Ibam", "property": "refractive index and optical absorption", "method": {"name": "r²SCAN by independent particles, moved to HSE06's gap, without excitons, local fields, phonons or spin–orbit coupling", "program": "dft", "known_error": "In our tests on 54 crystals with direct gaps over 1.2 eV, it missed the refractive index measured below the gap by 3% on average, while Abbe numbers were about a quarter too high, and absorption near the edge was often only half the measured."}, "notes": ["The onsets share the error of HSE06's gap. In our one test on a compound with trivalent Cu, Ag or Au, the mixed-valent AgO, HSE06's gap was a few tenths of an eV narrower than the measured one, though it often overstates other metals' gaps between d levels.", "The remaining notes are on the crystal's structure and ground state.", "DFT overbinds the F₃⁻ ion. In our test of the free ion, F⁻ and F₂ bind by 1.03 eV in CCSD(T), but by 1.76 in r²SCAN and 1.24 in HSE06. So a crystal that holds it can seem more stable than it is, by about that difference for each ion. In our tests on three salts of Br₃⁻ and I₃⁻, which are measured from the solid halogens, r²SCAN and HSE06 differed by under 0.1 eV, against 0.6 to 0.7 for those of F₃⁻.", "In our tests on oxides and fluorides of Cu or Ag that is beyond divalent, the gap in r²SCAN was typically 45 to 65% narrower than HSE06's, which may itself be too wide."], "caution": "Some of these results are doubtful; see the notes after them.", "values": {"refractive_index_at_long_wavelengths": 1.84, "electronic_permittivity": 3.4, "refractive_index_at_589_nm": 2.01, "refractive_index_at_589_nm_by_polarisation": {"along a": 1.91, "along b": 2.23, "along c": 1.86}, "birefringence_at_long_wavelengths": 0.277, "birefringence_at_589_nm": 0.375, "abbe_number": null, "onset_of_direct_absorption_at_1_per_μm_eV": 2.16, "onset_above_band_gap_eV": 0.23, "onset_of_direct_absorption_at_10_per_μm_eV": 3.78, "direct_absorption_at_589_nm_per_μm": 0.76, "efficiency_of_an_ideal_solar_cell_0.5_μm_thick_by_direct_absorption_percent": 13.4}, "structure": {"cell": {"a": 8.658, "b": 9.954, "c": 10.583}, "sites": [["Ag", "8j", 0.1933, 0.2959, 0], ["La", "4a", 0, 0, 0.25], ["F", "4d", 0.5, 0, 0], ["F", "8j", 0.0991, 0.6497, 0], ["F", "16k", 0.1036, 0.1822, 0.1291], ["F", "16k", 0.2131, 0.0911, 0.3729]], "relaxed_in": "r²SCAN", "starting_structure": "a calculated one from the Alexandria database"}, "ground_state": {"method": "r²SCAN", "program": "dft", "energy_above_hull_meV_per_atom": 85, "magnetic_order": "none"}, "notes_on_the_results": {"notes": ["Every transition is moved up by 1.33 eV, which makes the least direct gap 1.94 eV, as in HSE06. That is also its band gap, to within 0.02 eV.", "The transition across r²SCAN's least direct gap, at Γ, is forbidden or nearly so: its Kane energy 2|p|²/m is under 0.01 eV. The first transition at that point whose mean Kane energy is 1 eV or more lies 1.87 eV higher.", "Some polarisation reaches 1 per μm at 2.05 eV, and at 2.18 eV all of them do, a spread of 0.13 eV. By axis, it is first reached at 2.16 eV along a, 2.18 eV along b and 2.05 eV along c. In between, the strongest absorption falls back to 1.5 per μm, at 2.18 eV.", "Up to 9 eV, the mean ε₂, smoothed by 0.1 eV, has 5 peaks, of which the lowest in energy and the most prominent are 0.29 at 2.3 eV, 10 at 3.9 eV, 2.6 at 4.8 eV and 6.3 at 5.8 eV.", "Light of 589 nm lies above the direct gap, so the index there is the real part of a complex one, which we haven't tested and which can change fast with the wavelength. The mean index rises by 0.0530 from 656 to 486 nm, for an Abbe number of 19.0, which doesn't count, since the crystal absorbs at or near those wavelengths.", "Sunlight (AM1.5G) offers 16.3 mA/cm² above the band gap of 1.93 eV, of which a film 500 nm thick on a mirror, with no reflection at its front, absorbs 9.0. With only the radiative loss of a perfect absorber with that gap, a film's efficiency would be 13.4%. That is as uncertain as the absorption near the edge.", "The shift exceeds the gap that it corrects, so the strength of the absorption near the edge is uncertain. r²SCAN misplaces the f levels of La, so the transitions from or to them are unreliable.", "In hindsight, the test on AgO probably shows no error of HSE06's."]}, "run_times": {"this_property": ["HSE06 single point (28 atoms, 32 k-points): 21 s on 16 vCPUs (AMD EPYC).", "r²SCAN single point with independent-particle optics (28 atoms, 72 k-points, 36-point k-mesh for the optics, 243 bands, k·p interpolation between the k-points): 47 s on 16 vCPUs (Intel Xeon).", "r²SCAN single point with independent-particle optics (28 atoms, 72 k-points, 1 k-point for the optics, 62 empty bands): 20 s on 16 vCPUs (Intel Xeon).", "Together these used 23 vCPU-minutes."]}}